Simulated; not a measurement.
{"formula": "CaMn2Si2C", "space_group": "P4/mmm", "property": "relaxed structure and formation energy", "method": {"name": "r²SCAN", "program": "dft", "known_error": "On magnetic metals in our tests, it missed measured formation enthalpies by 0.08 eV per atom and volumes by 2% on average. Its competing phases and elements may have used any of our builds. Put on one zero, their energies agreed within 0.13 meV per atom in nine of ten, but about one magnetic run in fifty ended in another state."}, "notes": ["A learned potential took the relaxation's first steps, and DFT finished it. No distortion of lower symmetry was looked for, except any that an order of spins or orbitals brings, so the crystal may be unstable against one.", "The hull is built from a list of measured and predicted phases of these elements, in the same method. Most of those were relaxed by a learned potential and then loosely by DFT, which in a few left the potential's cell as it was.", "In our tests the cohesive energies of 22 transition metals missed by 0.4 eV per atom on average, and a compound carries its elements' errors in proportion.", "The states at the Fermi level are averaged over about 0.1 eV.", "Our list of phases has no other structure of this formula, so none was compared.", "r²SCAN can give a metal moments that are too large, or that the real one lacks, and can choose the wrong order."], "structure": {"cell": {"a": 3.993, "c": 5.393}, "sites": [["Ca", "1a", 0, 0, 0], ["Mn", "2e", 0, 0.5, 0.5], ["Si", "2h", 0.5, 0.5, 0.224], ["C", "1b", 0, 0, 0.5]], "relaxed_in": "r²SCAN", "before_relaxation": {"source": "a calculated one, made by putting other elements into a structure from the Materials Project or the Crystallography Open Database and relaxing it with the learned potential PET-OMat", "space_group": "P4/mmm", "cell": {"a": 3.866, "c": 5.303}, "sites": [["Ca", "1a", 0, 0, 0], ["Mn", "2e", 0, 0.5, 0.5], ["Si", "2h", 0.5, 0.5, 0.232], ["C", "1b", 0, 0, 0.5]]}}, "values": {"formation_energy_eV_per_atom": -0.27, "energy_above_hull_meV_per_atom": 139, "cohesive_energy_eV_per_atom": 4.52, "band_gap_eV": 0.0, "states_at_fermi_level_per_eV_per_atom": 0.44, "unenhanced_sommerfeld_coefficient_mJ_per_K2_per_mol_of_atoms": 1.03, "density_g_per_cm3": 4.21, "volume_Å3_per_atom": 14.33, "magnetic_order": "antiferromagnetic", "kind_of_order_is_decided_in_this_method": true, "net_moment_μB_per_formula_unit": 0.0, "dimensions_of_bonding": 3, "is_polar": false, "nearest_neighbours_Å": {"Mn–C": 2.0, "Si–Si": 2.42, "Ca–C": 2.7}, "neighbours": {"Ca": "2 C at 2.70 Å (180° apart), 8 Si at 3.07 Å and 8 Mn at 3.36 Å", "Mn": "2 C at 2.00 Å (180° apart), 4 Si at 2.49 Å, 4 Mn at 2.82 Å and 4 Ca at 3.36 Å", "Si": "1 Si at 2.42 Å, 4 Mn at 2.49 Å and 4 Ca at 3.07 Å [1 more Si at 2.98 Å]", "C": "4 Mn at 2.00 Å and 2 Ca at 2.70 Å [CMn₄Ca₂ octahedron]"}, "shortest_distances_of_other_pairs_Å": {"Ca–Ca": 3.99}, "lowest_mixture_of_other_formulas": [{"formula": "CaMn2Si2", "space_group": "I4/mmm", "share_of_atoms": 0.833, "formation_energy_eV_per_atom": -0.491, "structure_is_by_analogy": true}, {"formula": "C", "share_of_atoms": 0.167}], "energy_above_that_mixture_meV_per_atom": 139}, "notes_on_the_results": {"notes": ["The formation energy is relative to fcc Ca, antiferromagnetic δ-Mn (lower in r²SCAN than its usual form), diamond Si and graphite."]}, "run_times": {"relaxation_and_ground_state": ["r²SCAN single point, 33 runs: from 3 s (6 atoms, 500 k-points, light settings) to 46 s (12 atoms, 560 k-points, spin-polarised) on 4 vCPUs, summing to 8.9 min.", "r²SCAN relaxation, 6 runs (spin-polarised): from 11 s (6 atoms, 400 k-points, 6 steps) to 1.7 min (12 atoms, 256 k-points, 6 steps) on 4 vCPUs, summing to 4.3 min.", "r²SCAN single point with band energies (12 atoms, 486 k-points, bands at 126 k-points, spin-polarised): 46 s on 4 vCPUs (Intel Xeon 6975P-C).", "Together these used 56 vCPU-minutes."]}}